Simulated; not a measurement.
{"formula": "InGaS3", "space_group": "Cmc2_1", "property": "point defect", "of": {"defect": "interstitial Ga"}, "method": {"name": "r²SCAN+rVV10 supercell at one k-point, searched from several starting structures in PBEsol, corrected for its size, and set against HSE06's band edges", "program": "VASP 6.6.1, with our DFT code for the band edges and the permittivity, and pydefect 0.10.1 for the correction", "known_error": "This sort of defect wasn't checked systematically, but donors' levels deeper than 0.1 eV were 0.4 eV from measured ones on average, and anion vacancies' 0.6 eV; formation energies were 0.5 eV off for Schottky and Frenkel pairs, nearly all in halides, and a like calculation of neutral oxygen vacancies was 0.8 eV off."}, "notes": ["Charges from +3 to +1 were calculated, in a supercell of 50 atoms whose images lie 9.7 Å apart. There, at one mean-value k-point, away from Γ, VASP relaxed nine defect structures with PBEsol, and then, with r²SCAN+rVV10, the best at each charge that the defect held. A relaxation stops, often at its first step in the second functional, once it is predicted to gain under 4 meV more in the first or 8 meV in the second, and that gain is counted. One that runs out of steps may have up to 50 meV left. The size correction (after Kumagai and Oba) uses a static permittivity of 6.7 to 12.6 by axis.", "The remaining notes are on the crystal's structure and ground state.", "The gap in r²SCAN+rVV10 is typically 20 to 30% too narrow, by our tests."], "caution": "Some of these results are doubtful; see the notes after them.", "values": {"host_band_gap_eV": 2.77, "stable_charges": [3, 1], "further_charges_may_be_stable": true, "transition_levels": [{"charges": "+3/+1", "above_valence_band_eV": 1.6, "below_conduction_band_eV": 1.17}], "formation_energy_with_fermi_level_at_valence_band_top_eV": {"+3": -3.41, "+2": -1.48, "+1": -0.21}, "formation_energy_with_fermi_level_in_mid_gap_eV": 0.75, "growth_for_these_energies": {"favours_the_defect": "most", "chemical_potentials_from_elements_at_0_K_eV": {"Ga": -0.49}, "in_equilibrium_with": ["solid GaS from the Materials Project", "solid InS from the Materials Project"]}, "opposite_growth": {"chemical_potentials_from_elements_at_0_K_eV": {"Ga": -2.08}, "in_equilibrium_with": ["elemental S", "solid In₂S₃ from the Materials Project"], "adds_to_formation_energy_eV": 1.59}, "capture_of_a_carrier": {"charge_before": 2, "captures": "electron", "zero_phonon_line_eV": 1.5, "relaxation_energy_eV": 0.34, "mean_phonon_energy_meV": 29, "huang_rhys_factor": 11.6, "classical_barrier_to_nonradiative_capture_eV": 1.0, "emission_peak_if_radiative_eV": 1.16, "emission_width_at_300_K_eV": 0.33}}, "structure": {"cell": {"a": 3.763, "b": 19.235, "c": 6.157}, "sites": [["In", "4a", 0, 0.1667, 0], ["Ga", "4a", 0, 0.3856, 0.0555], ["S", "4a", 0, 0.0646, 0.7064], ["S", "4a", 0, 0.2797, 0.2402], ["S", "4a", 0, 0.3969, 0.6948]], "relaxed_in": "r²SCAN+rVV10", "starting_structure": "a calculated one from the Materials Project"}, "ground_state": {"method": "r²SCAN+rVV10", "program": "our DFT code", "energy_above_hull_meV_per_atom": 0, "magnetic_order": "none"}, "notes_on_the_results": {"notes": ["Aligned by the mean electrostatic potential, HSE06's valence-band top lies 0.38 eV below r²SCAN+rVV10's, and its conduction-band bottom 0.14 eV above r²SCAN+rVV10's, whose gap is 2.26 eV with the supercell's settings. Unless it is said below, a deep level stays put while those edges move, so its depth changes by that edge's shift.", "The level (+3/+1) takes more than one electron at once (negative U), and there the charge +2 lies 0.33 eV higher.", "At a charge of +3, it has 4 S at 2.29 Å, and one In atom has moved 1.5 Å away from it. At a charge of +1, it has 6 S at 2.62 to 2.83 Å and 1 Ga at 2.84 Å.", "From its element at 0 K, whatever else that would form, it costs 0.50 eV less.", "At a charge of +2 the defect can capture an electron from the conduction-band bottom, which frees 1.50 eV. The atoms then move, by 2.6 amu^½ Å in mass-weighted distance, and give 0.34 eV to phonons, so the emission peaks at 1.16 eV. Of that relaxation, 0.09 eV is the correction for the cell's size, mostly for the ions' polarisation beyond it. The motion and its forces are only those within the cell. By the forces that set off that motion, the phonons' mean energy is 29 meV, and so the Huang–Rhys factor is 12. That makes the band 0.23 eV wide at half its height in the cold, and 0.33 eV at 300 K. The two states' parabolas cross 1.00 eV up, which is the classical barrier to capture without light. Any error in HSE06's gap passes into these energies. This capture is at the level (+2/+1), 1.27 eV above the valence-band top and 1.50 eV below the conduction-band bottom. That isn't among the levels above, since the state at a charge of +2 misses being stable by 0.33 eV where it comes nearest. In that state, with one unpaired electron and 40% of the atoms' spin on one Ga, it has 6 S at 2.51 to 2.72 Å and 1 Ga at 2.84 Å. Stiff modes rule the phonons' mean energy, so the Huang–Rhys factor is a lower bound. In our tests in GaN, this method's emission peaks were 0.15 to 0.9 eV too low.", "No run was made at a negative charge, since the search stops where PBEsol shows no level of the defect's own for more electrons, so such a state isn't ruled out. No search was made for a distortion that traps its electron on the host's atoms, and one so light is taken to stay free.", "No charge more negative than +1 was calculated. The defect may rearrange again to take more carriers, so which of those are stable isn't known.", "These numbers aren't settled, and are only for information. With the Fermi level at the valence-band top, the formation energy came out at 2.53 eV at a charge of 0. Counted from the valence-band top, the runs put the level (+1/0) at 2.74 eV.", "With the Fermi level less than 1.14 eV above the valence-band top its energy is below zero, so it would form until it had pushed the Fermi level back.", "The size correction reaches 1.8 eV, so the energy at a charge of +3 is less sure. Each charge's spin was chosen at a k-point that splits degenerate levels, and in PBEsol unless another came close there, so a higher one may be the true one. Only its likeliest places were calculated, so a lower one may have been missed. Only the nearest neighbours are listed, so longer bonds may be left out. HSE06 often makes so wide a gap too narrow, by a few tenths of an eV or, in the widest, by over 2 eV, so levels may lie further from one edge or both than is given, and one just inside the true gap may be missed. The edges' error also passes into the formation energies of charged states, and of those with a shallow or localised carrier."]}, "run_times": {"this_property": ["Our DFT code, r²SCAN single point, 2 runs (10 atoms): 9 s (40 k-points) and 22 s (200 k-points) on 4 vCPUs (AMD EPYC).", "Our DFT code, r²SCAN single point with band energies, 3 runs (10 atoms): from 12 s (40 k-points, bands at 14 k-points) to 25 s (40 k-points, bands at 63 k-points) on 4 vCPUs (AMD EPYC), summing to 50 s.", "Our DFT code, HSE06 single point with band energies (10 atoms, 48 k-points, bands at 4 k-points): 66 s on 16 vCPUs (AMD EPYC).", "Our DFT code, r²SCAN DFPT Γ-point phonons, permittivity and Born charges with their ground state (10 atoms, 60 k-points, further k-points of its own for the field's response): 38 s on 16 vCPUs (AMD EPYC).", "pydefect, finite-size charge corrections, 14 runs: 2 to 3 s each on 4 vCPUs (AMD EPYC), summing to 31 s.", "Its runs, timed or not, include those on the perfect crystal, and any on an element, but not those behind its hull of competing phases."]}}